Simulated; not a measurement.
{"formula": "Pb6As2PI3", "space_group": "C2/m", "property": "plasma frequency and Fermi velocity", "method": {"name": "r²SCAN+rVV10", "program": "The DFT code and BoltzTraP2 26.3.1", "known_error": "In our tests on 28 metals, its plasma frequencies missed the measured ones by 13% in the median and were mostly too high, most of all in the magnets Fe and FeSn, at 1.7 and 2.6 times the measured."}, "notes": ["BoltzTraP2 interpolated the bands from 424 irreducible k-points. The sums over the Fermi surface are at 300 K, without spin–orbit coupling. The plasma frequency is Drude's, unscreened. All electrons are taken to have one mean free path λ, which isn't calculated. Correlations that make electrons heavier are left out."], "caution": "Some of these results are doubtful; see the notes after them.", "structure": {"cell": {"a": 7.563, "b": 13.109, "c": 8.183, "beta": 107.98}, "sites": [["Pb", "4i", 0.2614, 0, 0.8032], ["Pb", "8j", 0.2288, 0.1635, 0.1961], ["As", "4g", 0, 0.3335, 0], ["P", "2a", 0, 0, 0], ["I", "2d", 0, 0.5, 0.5], ["I", "4h", 0, 0.1685, 0.5]], "relaxed_in": "r²SCAN+rVV10", "starting_structure": "a calculated one from the Alexandria database"}, "values": {"plasma_frequency_eV": 0.66, "rms_fermi_velocity_1e5_m_per_s": 4.22, "resistivity_times_mean_free_path_1e-16_ohm_m2": 510, "lowest_plasma_frequency_eV": 0.51, "highest_plasma_frequency_eV": 0.72, "resistivity_times_mean_free_path_along_best_axis_1e-16_ohm_m2": 441, "resistivity_times_mean_free_path_along_worst_axis_1e-16_ohm_m2": 695}, "ground_state": {"method": "r²SCAN+rVV10", "program": "dft", "energy_above_hull_meV_per_atom": 0, "magnetic_order": "none"}, "notes_on_the_results": {"notes": ["The plasma frequency is 0.72 eV along b, 0.72 along a and 0.51 normal to the ab plane, with a root mean square of 0.66. On their own k-mesh, these sums have 0.030 states per eV and atom at the Fermi level.", "The resistivity times λ is 441 × 10⁻¹⁶ Ω m² along b, 458 along a and 695 normal to the ab plane, with a harmonic mean of 510.", "In this method it has few carriers, whose number rests on a slight overlap of the bands, so these figures are only rough.", "The remaining notes are on the crystal's structure and ground state.", "Spin–orbit coupling takes the ground state's density of states at the Fermi level from 0.03 to 0.06 per eV per atom."]}, "run_times": {"this_property": ["r²SCAN+rVV10 single point with band energies, 5 runs (12 atoms, 120 k-points): from 18 s (bands at 64 k-points) to 55 s (bands at 320 k-points) on 16 vCPUs (Intel Xeon), summing to 3.1 min.", "BoltzTraP2, band interpolation and Boltzmann transport, 3 runs (12 atoms, 3 bands): from 3 s (64 irreducible k-points) to 5 s (424 irreducible k-points) on 4 vCPUs (AMD EPYC), summing to 11 s.", "Together these used 51 vCPU-minutes."]}}